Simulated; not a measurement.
{"formula": "BaLa2ZnO5", "space_group": "I4/mcm", "property": "surface energy and band edges", "of": {"face": "(1 0 1)", "termination": "half a plane of O, with La at 0.99 Å beneath it as cut"}, "method": {"name": "r²SCAN on a slab, with HSE06 for the band edges that are marked so", "program": "dft", "known_error": "In our tests on ten faces, ionisation energies were on average 0.4 eV off in HSE06 and 0.8 in r²SCAN, and up to 1.1 and 1.7 too low (MgO), and seven faces' affinities 0.3 and 0.4 eV off on average, and up to 0.9 and 1.2; the surface energy is untested."}, "notes": ["The band edges are the crystal's own, and leave out the face's states in the gap.", "The cut leaves half of one plane on each side, and a face that ends in a whole plane can have very different values.", "The cut breaks 12.9 La–O (2.55 to 2.71 Å), 10.7 Ba–O (2.90 to 2.97 Å) and 4.3 Zn–O (1.95 Å) bonds per nm², for the two new faces together.", "The slab is bare and stoichiometric. A learned potential (PET-OMat) chose its cut and starting positions, from which r²SCAN relaxed it, with its middle held. A reconstruction may have been missed.", "The remaining notes are on the crystal's structure and ground state.", "The gap in r²SCAN is typically 20 to 30% too narrow, by our tests."], "caution": "Some of these results are doubtful; see the notes after them.", "structure": {"cell": {"a": 6.905, "c": 11.588}, "sites": [["Ba", "4a", 0, 0, 0.25], ["La", "8h", 0.1747, 0.6747, 0], ["Zn", "4b", 0, 0.5, 0.25], ["O", "4c", 0, 0, 0], ["O", "16l", 0.1452, 0.6452, 0.3661]], "relaxed_in": "r²SCAN", "starting_structure": "a measured one from the Crystallography Open Database", "slab": {"atoms": 108, "thickness_A": 17.8, "surface_cell": {"a": 7.58, "b": 12.36, "gamma": 96.0}}}, "values": {"surface_energy_J_per_m2": 1.06, "ionisation_energy_eV": 5.27, "electron_affinity_eV": 1.68, "ionisation_energy_hse06_eV": 5.96, "electron_affinity_hse06_eV": 1.31, "gap_at_face_eV": 3.11, "empty_surface_states_below_conduction_bottom_eV": 0.48, "tensile_surface_stress_averaged_over_directions_N_per_m": -0.3, "outer_atoms_move_out_from_slab_middle_A": {"O": -0.3}}, "ground_state": {"method": "r²SCAN", "program": "dft", "energy_above_hull_meV_per_atom": 0, "magnetic_order": "none"}, "notes_on_the_results": {"notes": ["The surface stress isn't converged with thickness: a thinner slab gives -0.6 N/m.", "Another cut of this face gives 1.06 J/m²."]}, "run_times": {"this_property": ["The learned potential PET-OMat, first guess at the structure, which DFT may not use (18 atoms): 9 s on 4 vCPUs (AMD EPYC).", "The learned potential PET-OMat, screening and relaxations of candidate slabs, 3 runs (at most 128 atoms): from 80 s (1 face) to 7.1 min (12 faces) on 16 vCPUs (AMD EPYC), summing to 10 min.", "r²SCAN relaxation in a fixed cell, 2 runs (cell with vacuum): 2.6 min (54 atoms, 6 k-points, 7 steps) and 3.6 min (90 atoms, 3 k-points, 5 steps) on 4 vCPUs (Intel Xeon).", "r²SCAN relaxation in a fixed cell, 5 runs (cell with vacuum): from 46 s (72 atoms, 6 k-points, 7 steps) to 2.6 min (108 atoms, 6 k-points, 6 steps) on 16 vCPUs (AMD EPYC), summing to 8.9 min.", "r²SCAN relaxation in a fixed cell (72 atoms, 6 k-points, cell with vacuum, 7 steps): 5 s on one H100 GPU.", "r²SCAN single point, 4 runs: from 14 s (18 atoms, 63 k-points) to 2.7 min (90 atoms, 6 k-points, cell with vacuum) on 4 vCPUs, summing to 3.6 min.", "r²SCAN single point, 9 runs (cell with vacuum): from 20 s (72 atoms, 2 k-points) to 99 s (144 atoms, 6 k-points) on 16 vCPUs (AMD EPYC), summing to 6.6 min.", "r²SCAN single point, 2 runs (72 atoms, 6 k-points, cell with vacuum): 4 s each on one H100 GPU.", "r²SCAN single point with band energies, 4 runs (cell with vacuum): from 1.9 min (108 atoms, 6 k-points, bands at 17 k-points) to 3.5 min (144 atoms, 6 k-points, bands at 10 k-points) on 16 vCPUs (AMD EPYC), summing to 11 min.", "r²SCAN single point with band energies, 2 runs (18 atoms, bands at 1 k-point): 7 s (3×3×3 k-mesh) and 8 s (16 k-points) on 4 vCPUs (AMD EPYC).", "HSE06 single point with band energies (18 atoms, 16 k-points, bands at 1 k-point): 16 s on 16 vCPUs (AMD EPYC).", "HSE06 single point, 3 runs (2 k-points, cell with vacuum): from 24 min (72 atoms) to 70 min (90 atoms) on 32 vCPUs (AMD EPYC), summing to 2.0 h.", "HSE06 single point (54 atoms, 4 k-points, cell with vacuum): 1.8 h on 16 vCPUs (AMD EPYC).", "Together these used 102 vCPU-hours and 13 s of an H100.", "These runs were for 4 cuts of its faces together."]}}